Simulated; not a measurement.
{"formula": "Ba2UO2(PO4)2", "space_group": "C2/m", "property": "elastic stiffness", "method": {"name": "r²SCAN, from the stresses under strains of about 1% with the atoms relaxed, at 0 K", "program": "dft", "known_error": "In our tests of r²SCAN on semiconductors and insulators without moments, the bulk modulus was typically 6% from the measured one (167 crystals), and the shear modulus 4%, mostly too high (57)."}, "notes": ["The constants are the independent ones, in Voigt's notation, with x along a and y in the plane of a and b.", "The values leave out spin–orbit coupling.", "The remaining notes are on the crystal's structure and ground state.", "A real form can lie above another if it is made at high pressure or temperature. DFT can also misrank two forms, as r²SCAN puts rutile above anatase, and hcp Co above bcc.", "Where empty 5f levels set the gap, that in r²SCAN can be far narrower than a hybrid functional's, and we haven't tested it against measurement.", "With spin–orbit coupling a gap in r²SCAN is usually too narrow, so it needn't be nearer the real one than the gap without."], "caution": "The crystal's structure or ground state is in some doubt; see the notes after the results.", "values": {"bulk_modulus_GPa": null, "shear_modulus_GPa": null, "young_modulus_GPa": null, "poisson_ratio": null, "elastically_stable": false, "elastic_constants_GPa": {"C11": 106, "C12": 34.9, "C13": 33.4, "C22": 101, "C23": 23.5, "C33": 71.4, "C44": 11.2, "C55": 21.5, "C66": 3.6, "C15": -5.3, "C25": -0.3, "C35": -6.4, "C46": 13.3}, "density_g_per_cm3": 5.19}, "structure": {"cell": {"a": 12.634, "b": 5.457, "c": 7.004, "beta": 103.1}, "sites": [["Ba", "4i", 0.3382, 0, 0.2942], ["U", "2a", 0, 0, 0], ["P", "4i", 0.3518, 0, 0.7758], ["O", "4i", 0.0302, 0, 0.7625], ["O", "4i", 0.244, 0, 0.6264], ["O", "4i", 0.4486, 0, 0.6811], ["O", "8j", 0.1425, 0.2733, 0.0845]], "relaxed_in": "r²SCAN", "starting_structure": "a measured one from the Crystallography Open Database"}, "ground_state": {"method": "r²SCAN", "program": "dft", "energy_above_hull_meV_per_atom": 6, "magnetic_order": "none"}, "notes_on_the_results": {"notes": ["The crystal is mechanically unstable, and has no moduli: a strain in the proportions ε₄ = −0.8, ε₆ = 1 lowers its energy.", "The remaining notes are on the crystal's structure and ground state.", "The crystal lies 6 meV per atom above another structure of this formula, a measured one (COD 4340351) in space group P-1."]}, "run_times": {"this_property": ["r²SCAN relaxation in a fixed cell for the elastic constants, 4 runs (15 atoms, 100 k-points): from 44 s (4 steps) to 4.0 min (8 steps) on 4 vCPUs (Intel Xeon), summing to 9.5 min.", "r²SCAN relaxation in a fixed cell for the elastic constants, 2 runs (15 atoms, 100 k-points): 16 s (9 steps) and 18 s (8 steps) on one H100 GPU.", "r²SCAN relaxation in a fixed cell for the elastic constants, 3 runs (15 atoms, 100 k-points): from 40 s (8 steps) to 1.8 min (10 steps) on 16 vCPUs (AMD EPYC), summing to 4.0 min.", "Together these used 1.7 vCPU-hours and 34 s of an H100."]}}